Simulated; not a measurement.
{"formula": "SrMnGe", "space_group": "P4/nmm", "property": "magnetocrystalline anisotropy and orbital moments", "method": {"name": "r²SCAN with spin–orbit coupling, in the projected form, by second variation", "program": "dft", "known_error": "On insulators with first-row d³ or high-spin d⁵ ions in our tests, it missed the measured anisotropy by up to 0.35 meV per magnetic atom. On eight of those in the DFT code, second variation missed by up to 0.13 meV, which was half of that crystal's measured value, and gave the wrong sign for one with a tiny anisotropy. r²SCAN has no unique form for spins that can tilt. On 60 random magnets with small cells, in the DFT code but with older PAW data and coarser k-meshes, the spin–orbit part in its multicollinear form, which we trust less, differed from the projected form's by a median of 21%, and had the other sign for 6. In the projected form, second variation came within 10% of self-consistent runs for 56 of the 58 of those that had both."}, "notes": ["In the calculated order, spins are opposed in all of the Mn–Mn pairs at 3.10 Å and in none at 4.38 Å. The real crystal's pattern can be another.", "The anisotropy is for 0 K, and includes the dipolar energy. We haven't tested the orbital moments against measurements.", "The remaining notes are on the crystal's structure and ground state.", "A crystal with this formula and space group has been made, but this one began from another, predicted structure, and needn't have the same arrangement of atoms.", "r²SCAN+rVV10 can choose the wrong magnetic order, or give one to a crystal that really has none."], "caution": "Some of these results are doubtful; see the notes after them.", "structure": {"origin_choice": 2, "cell": {"a": 4.378, "c": 7.426}, "sites": [["Sr", "2c", 0.25, 0.25, 0.3306], ["Mn", "2a", 0.75, 0.25, 0], ["Ge", "2c", 0.25, 0.25, 0.7976]], "relaxed_in": "r²SCAN+rVV10", "starting_structure": "a guess, made by putting other elements into a structure that a learned potential had relaxed, and scaling its cell"}, "values": {"anisotropy_constant_MJ_per_m3": 0.34, "anisotropy_energy_meV_per_magnetic_atom": 0.15, "easy_axis": "c", "direction_is_clear_of_the_known_error": false, "orbital_moments_μB": {"spins along c": {"Mn": 0.013}, "spins along a": {"Mn": 0.01}}}, "ground_state": {"method": "r²SCAN+rVV10", "program": "dft", "energy_above_hull_meV_per_atom": 0, "magnetic_order": "antiferromagnetic"}, "notes_on_the_results": {"notes": ["Spin–orbit coupling is added to the collinear state by second variation. In r²SCAN the spin moments within atomic spheres are Mn ±4.01 μB.", "The easy axis comes out as c. Spins at right angles to it, along a, cost 0.153 meV per magnetic atom more, so K = 0.345 MJ/m³, to within about 0.012 from the k-points and their smearing. In our tests on insulators semilocal functionals have missed by as much as this K, so which direction is easiest is in some doubt.", "In meV per magnetic atom, the energy along a less that along c is made of +0.091 from spin–orbit coupling in second variation and +0.062 from the dipolar fields between the atoms (without a sample's shape). Half the change in each element's spin–orbit energy is Sr +0.008, Mn +0.057, Ge +0.028. That splits what two elements cause together equally between them, and would add up to the first part if second order were exact.", "Orbital moments are means over a site's atoms, projected on orthogonalised (Löwdin) atomic orbitals, in second variation, and positive where parallel to the atom's spin.", "The dipolar part is summed over the spin density of the run without spin–orbit coupling. It leaves out each atom's field on itself, taking an atom to be all the points that lie nearest to it. With touching spheres as the atoms, it would be +0.063 meV per magnetic atom, in place of +0.062.", "In its projected form, r²SCAN sees the spin density only along the direction that is being tested, so a tilt of the spins away from that direction has no exchange field.", "The finest k-mesh has 1,152 points, with a smearing of 0.1 eV. The directions are compared by their free energies at that smearing. The PAW data and the cutoff, of 528 eV, are the defaults of the DFT code.", "The remaining notes are on the crystal's structure and ground state.", "The crystal's relaxation moved far from the starting structure.", "The crystal's strongest bonds, judged by their lengths, formed layers before its relaxation, and now form a three-dimensional network.", "Calculated moments can open a gap as narrow as this crystal's in one that is really a metal, as r²SCAN's do in TaSe₂, though a real gap may also be wider."]}, "run_times": {"this_property": ["r²SCAN single point (12 atoms, 144 k-points, spin-polarised): 19 s on 4 vCPUs (Intel Xeon).", "NumPy and SciPy, dipolar sum over the spin density: 4 s on 4 vCPUs (Intel Xeon).", "r²SCAN single point with force-theorem magnetic anisotropy, continued from the converged state (12 atoms, 144 k-points, 1,152-point k-mesh for the non-self-consistent bands, spin-polarised): 4.2 min on 4 vCPUs (Intel Xeon).", "Together these used 18 vCPU-minutes."]}}